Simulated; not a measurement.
{"formula": "Sc3Ni3Ga", "space_group": "Cmcm", "property": "optical response and colour of a metal", "method": {"name": "r²SCAN", "program": "dft", "known_error": "In our tests on 21 metals, its reflectance near 633 nm missed the measured one by 4 percentage points in the median, but by 19 to 28 in copper, TiN and AuAl₂, and in an earlier test by 38 in VN."}, "notes": ["The spectrum is that of independent particles, without local fields or spin–orbit coupling. The free electrons' damping isn't calculated, but taken as 0.1 eV. The transitions between bands are smeared by 0.1 eV, and their lifetimes, which would smooth peaks and dips, are left out.", "A reflectance is a flat surface's at normal incidence, and the colour is that of its mirror reflection in daylight. They and ε are means over polarisations. The film is free-standing and has that mean ε, and the sunlight is AM1.5G. The sphere is far smaller than the wavelength, and a value for a range is a mean over photon energy.", "The lowest plasmon is taken as the first energy at which ε₁ rises through zero with an ε₂ under 2, or under 5 if that zero is sharp. The strongest peak of energy loss can lie far higher. Over 8 eV ε₁ often grazes zero, so the plasmon can be many eV wide, and another zero could have counted. Its energy hasn't been tested against measurement."], "values": {"unscreened_plasma_energy_of_free_electrons_eV": 3.22, "least_unscreened_plasma_energy_over_polarisations_eV": 2.19, "polarisation_of_plasmon_and_onset": "along a", "lowest_plasmon_eV": 14.04, "interband_onset_eV": null, "reflectance_percent": {"450 nm": 50, "550 nm": 49, "633 nm": 52, "650 nm": 52}, "permittivity_at_633_nm": {"ε1": -1.1, "ε2": 17}, "interband_ε2": {"0.5 eV": 85, "0.75 eV": 53, "1 eV": 38, "1.25 eV": 30, "1.5 eV": 22, "2 eV": 17, "3 eV": 12, "5 eV": 7.1}, "plasmonic_quality_−ε1/ε2_at_633_nm": 0.06, "colour_CIELAB": {"L*": 76, "a*": 1, "b*": 0, "C*": 1}, "sunlight_absorbed_by_an_opaque_piece_percent": 41, "daylight_through_a_10_nm_film_percent": 27, "width_of_hyperbolic_range_eV": 0.0, "absorption_of_a_small_sphere_in_water_um2_per_um3": {"400 to 700 nm": 17, "700 to 1350 nm": 5.9}, "mean_interband_ε2_from_800_to_2500_nm": 42}, "structure": {"cell": {"a": 4.064, "b": 9.109, "c": 12.118}, "sites": [["Sc", "4c", 0, 0.017, 0.25], ["Sc", "8f", 0, 0.2979, 0.1054], ["Ni", "4c", 0, 0.7318, 0.25], ["Ni", "8f", 0, 0.4128, 0.5912], ["Ga", "4a", 0, 0, 0]], "relaxed_in": "r²SCAN", "starting_structure": "a calculated one from the Alexandria database"}, "ground_state": {"method": "r²SCAN", "program": "dft", "energy_above_hull_meV_per_atom": 34, "magnetic_order": "none"}, "notes_on_the_results": {"notes": ["The free electrons' plasma energy is 3.22 eV (4.6 along a, 2.2 along b and 2.4 along c). The plasmon is given for light polarised along a, where the crystal conducts best. That polarisation's ε₁ first rises through zero at 2.10 eV, but with an ε₂ of 9.6 that is too damped to count as a plasmon. The lowest zero that is sharp, or has little loss, is the plasmon at 14.04 eV.", "For light polarised along a, the ε₂ of the transitions between bands is already over 1 at 0.3 eV, the lowest energy that is looked at, so no onset is given. A clear window, in which it stays under 1 just above the plasmon, is looked for only where the plasmon lies under 5 eV.", "At 633 nm, by axis, ε is −1.3 + 10i along a, 0.42 + 22i along b and −2.4 + 20i along c. Depending on the polarisation, it reflects 45% along a, 55% along b and 56% along c, a contrast of 10 points by the unrounded values.", "The absorption of a small sphere of it in water has no strong, clear peak between 0.5 and 5 eV, but rises to 73 μm² per μm³ by 5 eV. The sphere's plasmon needs ε₁ near −3.5 and a small ε₂.", "From 2.10 eV to 3.62 eV, ε₁ is negative for one polarisation and positive for another, and that is the widest of several such stretches. But to count as hyperbolic it has to be larger in size than ε₂ in both, and no such range is 0.05 eV wide. Within that stretch it comes nearest at 2.42 eV, where ε is 2.8 + 13i along a, −0.89 + 18i along b and −3.9 + 18i along c."]}, "run_times": {"this_property": ["r²SCAN single point with independent-particle optics (14 atoms, 288 k-points, 144-point k-mesh for the optics, 230 bands, k·p interpolation between the k-points): 3.3 min on 4 vCPUs (AMD EPYC)."]}}